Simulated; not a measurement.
{"series": "Ions by the loss of NtBu from Ta(NtBu)(NEt2)ₙ, in the gas", "what_changes": "the number of NEt2 ligands, n", "about": "These values are gathered from the members' own records, and the series may have further members that aren't given here. A pair of members is compared in the methods that have both. The methods disagree on it if two put it in opposite orders, each by more than any stated margin, and it's otherwise too close to tell if one is within that margin. Signs are counted likewise. A percentage is null where the mean size is within the margin. Agreement between methods doesn't show that they're right.", "quantities": [{"quantity": "the threshold at 0 K of dissociative attachment, with the electron on what is lost, in eV", "methods_and_checks": ["A threshold is the least energy that an electron has to bring for the parts at rest, with no barrier or resonance calculated, and a negative one means that the step gives out energy. Single points in PySCF, in a triple-zeta basis with diffuse functions (quadruple zeta for CCSD(T)), on ωB97X-D3(BJ) structures, with a shared spin–orbit shift and, unless the value is vertical, zero-point energy. A member may never have been made. Each ion has the lowest form that any start reached. Other isomers weren't searched for, and may lie lower. Thresholds of attachment aren't checked against measurements."], "members": [{"member": "e⁻ + Ta(NtBu) → Ta + NtBu⁻", "note": "ωB97M-V is 0.36 eV from CCSD(T) for this value, so the main value is unsure. One determinant may give only part of the spin–orbit lowering of the free Ta, so thresholds that produce it may be too high.", "ωB97M-V": 5.23, "PBE0-D3(BJ)": 5.48, "r²SCAN-D4": 5.43, "B2GP-PLYP-D3(BJ)": 5.8, "CCSD(T)": 5.59}, {"member": "e⁻ + Ta(NtBu)(NEt2) → Ta(NEt2) + NtBu⁻", "note": "In the reference determinant of B2GP-PLYP-D3(BJ), Ta(NEt2) is a mixture of spins (⟨S²⟩ is 2.19, against 2.00 for a pure triplet), which makes B2GP-PLYP-D3(BJ) less sure.", "ωB97M-V": 5.55, "PBE0-D3(BJ)": 5.65, "r²SCAN-D4": 5.52, "B2GP-PLYP-D3(BJ)": 6.09}, {"member": "e⁻ + Ta(NtBu)(NEt2)2 → Ta(NEt2)2 + NtBu⁻", "ωB97M-V": 5.58, "PBE0-D3(BJ)": 5.67, "r²SCAN-D4": 5.59, "B2GP-PLYP-D3(BJ)": 5.93}, {"member": "e⁻ + Ta(NtBu)(NEt2)3 → Ta(NEt2)3 + NtBu⁻", "ωB97M-V": 5.94, "PBE0-D3(BJ)": 6.02, "r²SCAN-D4": 5.9, "B2GP-PLYP-D3(BJ)": 6.29}], "agreement": {"margin": 0.05, "all methods": {"on_each_member's_sign": {"agree": 4, "disagree": 0}, "on_each_pair's_order": {"agree": 5, "disagree": 1}}, "PBE0-D3(BJ) against ωB97M-V": {"on_each_member's_sign": {"agree": 4, "disagree": 0}, "on_each_pair's_order": {"agree": 5, "disagree": 0, "too_close_to_tell": 1}, "mean_difference": 0.13, "mean_absolute_difference_as_percent_of_the_mean_size": 2.3, "mean_absolute_difference_in_changes_between_members_as_percent_of_their_mean_size": 24.1}, "r²SCAN-D4 against ωB97M-V": {"on_each_member's_sign": {"agree": 4, "disagree": 0}, "on_each_pair's_order": {"agree": 5, "disagree": 0, "too_close_to_tell": 1}, "mean_difference": 0.035, "mean_absolute_difference_as_percent_of_the_mean_size": 1.3, "mean_absolute_difference_in_changes_between_members_as_percent_of_their_mean_size": 35.2}, "B2GP-PLYP-D3(BJ) against ωB97M-V": {"on_each_member's_sign": {"agree": 4, "disagree": 0}, "on_each_pair's_order": {"agree": 5, "disagree": 0, "too_close_to_tell": 1}, "mean_difference": 0.452, "mean_absolute_difference_as_percent_of_the_mean_size": 8.1, "mean_absolute_difference_in_changes_between_members_as_percent_of_their_mean_size": 39.4}}}, {"quantity": "the threshold at 0 K of dissociative ionisation, in eV", "methods_and_checks": ["A threshold is the least energy that an electron has to bring for the parts at rest, with no barrier or resonance calculated, and a negative one means that the step gives out energy. Single points in PySCF, in a triple-zeta basis with diffuse functions (quadruple zeta for CCSD(T)), on ωB97X-D3(BJ) structures, with a shared spin–orbit shift and, unless the value is vertical, zero-point energy. A member may never have been made. Each ion has the lowest form that any start reached. Other isomers weren't searched for, and may lie lower. The check that follows covers only the members that are marked as within it. On 16 measured thresholds of dissociative ionisation (of halomethanes, three hydrides and three carbonyls), ωB97M-V is off by a mean of 0.25 eV (2.1%), which passes the limit of 3% that was set beforehand, as do its trends."], "members": [{"member": "e⁻ + Ta(NtBu) → Ta⁺ + NtBu + 2 e⁻", "note": "CCSD(T) is unsure, since its triples move it by 0.77 eV for this value. One determinant may give only part of the spin–orbit lowering of the free Ta⁺, so thresholds that produce it may be too high.", "ωB97M-V": 13.22, "PBE0-D3(BJ)": 13.08, "r²SCAN-D4": 12.97, "B2GP-PLYP-D3(BJ)": 13.65, "CCSD(T)": 13.55}, {"member": "e⁻ + Ta(NtBu)(NEt2) → Ta(NEt2)⁺ (rearranged) + NtBu + 2 e⁻", "note": "Ta(NEt2)⁺ has 1 new Ta–H contact at a bonding distance (2.31 Å). So this value isn't comparable with an intact ion's. The doublet of Ta(NEt2)⁺ lies too close to its quartet to be sure of its spin.", "ωB97M-V": 12.27, "PBE0-D3(BJ)": 11.96, "r²SCAN-D4": 11.94, "B2GP-PLYP-D3(BJ)": 12.61}, {"member": "e⁻ + Ta(NtBu)(NEt2)2 → Ta(NEt2)2⁺ (rearranged) + NtBu + 2 e⁻", "note": "Ta(NEt2)2⁺ has 2 new Ta–C contacts at a bonding distance (2.65 Å). So this value isn't comparable with an intact ion's. The triplet of Ta(NEt2)2⁺ lies too close to its singlet to be sure of its spin. In ωB97M-V, Ta(NEt2)2⁺ is a mixture of spins (⟨S²⟩ is 0.76, against 0.00 for a pure singlet), and no energy is corrected for that.", "ωB97M-V": 11.36, "PBE0-D3(BJ)": 11.25, "r²SCAN-D4": 11.28, "B2GP-PLYP-D3(BJ)": 11.67}, {"member": "e⁻ + Ta(NtBu)(NEt2)3 → Ta(NEt2)3⁺ + NtBu + 2 e⁻", "ωB97M-V": 10.92, "PBE0-D3(BJ)": 10.69, "r²SCAN-D4": 10.6, "B2GP-PLYP-D3(BJ)": 11.08}], "agreement": {"margin": 0.05, "all methods": {"on_each_member's_sign": {"agree": 4, "disagree": 0}, "on_each_pair's_order": {"agree": 6, "disagree": 0}}, "PBE0-D3(BJ) against ωB97M-V": {"on_each_member's_sign": {"agree": 4, "disagree": 0}, "on_each_pair's_order": {"agree": 6, "disagree": 0}, "mean_difference": -0.197, "mean_absolute_difference_as_percent_of_the_mean_size": 1.7, "mean_absolute_difference_in_changes_between_members_as_percent_of_their_mean_size": 8.8}, "r²SCAN-D4 against ωB97M-V": {"on_each_member's_sign": {"agree": 4, "disagree": 0}, "on_each_pair's_order": {"agree": 6, "disagree": 0}, "mean_difference": -0.245, "mean_absolute_difference_as_percent_of_the_mean_size": 2.1, "mean_absolute_difference_in_changes_between_members_as_percent_of_their_mean_size": 10.5}, "B2GP-PLYP-D3(BJ) against ωB97M-V": {"on_each_member's_sign": {"agree": 4, "disagree": 0}, "on_each_pair's_order": {"agree": 6, "disagree": 0}, "mean_difference": 0.31, "mean_absolute_difference_as_percent_of_the_mean_size": 2.6, "mean_absolute_difference_in_changes_between_members_as_percent_of_their_mean_size": 10.8}}}, {"quantity": "the threshold at 0 K of dissociative attachment, with the electron on what remains, in eV", "methods_and_checks": ["A threshold is the least energy that an electron has to bring for the parts at rest, with no barrier or resonance calculated, and a negative one means that the step gives out energy. Single points in PySCF, in a triple-zeta basis with diffuse functions (quadruple zeta for CCSD(T)), on ωB97X-D3(BJ) structures, with a shared spin–orbit shift and, unless the value is vertical, zero-point energy. A member may never have been made. Each ion has the lowest form that any start reached. Other isomers weren't searched for, and may lie lower. Thresholds of attachment aren't checked against measurements."], "members": [{"member": "e⁻ + Ta(NtBu) → Ta⁻ + NtBu", "note": "One determinant may give only part of the spin–orbit lowering of the free Ta⁻, so thresholds that produce it may be too high.", "ωB97M-V": 5.73, "PBE0-D3(BJ)": 5.54, "r²SCAN-D4": 5.49, "B2GP-PLYP-D3(BJ)": 6.25, "CCSD(T)": 5.94}, {"member": "e⁻ + Ta(NtBu)(NEt2) → Ta(NEt2)⁻ + NtBu", "ωB97M-V": 5.64, "PBE0-D3(BJ)": 5.57, "r²SCAN-D4": 5.58, "B2GP-PLYP-D3(BJ)": 6.24}, {"member": "e⁻ + Ta(NtBu)(NEt2)2 → Ta(NEt2)2⁻ + NtBu", "note": "The methods disagree on the spin of Ta(NEt2)2⁻: the singlet is lower in r²SCAN-D4, by up to 0.03 eV. The relaxed Ta(NEt2)2⁻ is taken as the triplet in every method. In the reference determinant of B2GP-PLYP-D3(BJ), Ta(NEt2)2⁻ is a mixture of spins (⟨S²⟩ is 2.40, against 2.00 for a pure triplet), which makes B2GP-PLYP-D3(BJ) less sure.", "ωB97M-V": 5.77, "PBE0-D3(BJ)": 5.76, "r²SCAN-D4": 5.83, "B2GP-PLYP-D3(BJ)": 6.29}, {"member": "e⁻ + Ta(NtBu)(NEt2)3 → Ta(NEt2)3⁻ + NtBu", "note": "The double hybrid lies 0.71 eV outside the other functionals' range for this value. Either side may be wrong, as where one determinant describes a species badly. In the reference determinant of B2GP-PLYP-D3(BJ), Ta(NEt2)3⁻ is a mixture of spins (⟨S²⟩ is 1.63, against 0.75 for a pure doublet), which makes B2GP-PLYP-D3(BJ) less sure. Its own record has more doubts.", "ωB97M-V": 6.35, "PBE0-D3(BJ)": 6.25, "r²SCAN-D4": 6.15, "B2GP-PLYP-D3(BJ)": 7.07}], "agreement": {"margin": 0.05, "all methods": {"on_each_member's_sign": {"agree": 4, "disagree": 0}, "on_each_pair's_order": {"agree": 3, "disagree": 1, "too_close_to_tell": 2}}, "PBE0-D3(BJ) against ωB97M-V": {"on_each_member's_sign": {"agree": 4, "disagree": 0}, "on_each_pair's_order": {"agree": 4, "disagree": 0, "too_close_to_tell": 2}, "mean_difference": -0.0925, "mean_absolute_difference_as_percent_of_the_mean_size": 1.6, "mean_absolute_difference_in_changes_between_members_as_percent_of_their_mean_size": 26.3}, "r²SCAN-D4 against ωB97M-V": {"on_each_member's_sign": {"agree": 4, "disagree": 0}, "on_each_pair's_order": {"agree": 4, "disagree": 1, "too_close_to_tell": 1}, "mean_difference": -0.11, "mean_absolute_difference_as_percent_of_the_mean_size": 2.4, "mean_absolute_difference_in_changes_between_members_as_percent_of_their_mean_size": 47.9}, "B2GP-PLYP-D3(BJ) against ωB97M-V": {"on_each_member's_sign": {"agree": 4, "disagree": 0}, "on_each_pair's_order": {"agree": 3, "disagree": 0, "too_close_to_tell": 3}, "mean_difference": 0.59, "mean_absolute_difference_as_percent_of_the_mean_size": 10.0, "mean_absolute_difference_in_changes_between_members_as_percent_of_their_mean_size": 31.3}}}]}